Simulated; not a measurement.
{"formula": "Zr3Co2Zn3", "space_group": "P-62m", "property": "relaxed structure and formation energy", "method": {"name": "r²SCAN", "program": "dft", "known_error": "On magnetic metals in our tests, it missed measured formation enthalpies by 0.08 eV per atom and volumes by 2% on average. Its competing phases and elements may have used any of our builds. Put on one zero, their energies agreed within 0.13 meV per atom in nine of ten, but about one magnetic run in fifty ended in another state."}, "notes": ["A learned potential took the relaxation's first steps, and DFT finished it. No distortion of lower symmetry was looked for, except any that an order of spins or orbitals brings, so the crystal may be unstable against one.", "The hull is built from a list of measured and predicted phases of these elements, in the same method. Most of those were relaxed by a learned potential and then loosely by DFT, which in a few left the potential's cell as it was.", "In our tests the cohesive energies of 22 transition metals missed by 0.4 eV per atom on average, and a compound carries its elements' errors in proportion.", "The states at the Fermi level are averaged over about 0.1 eV.", "The formation energy is relative to ω-Zr (lower in r²SCAN than its usual form), ferromagnetic fcc Co (lower in r²SCAN than its usual form) and hcp Zn.", "Our list of phases has no other structure of this formula, so none was compared.", "r²SCAN puts the magnetic metals Cr, Fe and Co too low in energy beside many of their compounds, so one that has been made can seem unstable, most of all where that element is among its competing phases. In our tests, the formation energies of CoSb, Co₂P, Zr₂Co, HfCo₂, FeGe, FeSi and Cr₃Si lay about 0.1 to 0.2 eV per atom above measured ones, but those of Pt's alloys with Cr or Fe (CrPt₃, FePt, FePt₃ and Fe₃Pt) lay about as far below.", "r²SCAN can give a metal moments that are too large, or that the real one lacks, and can choose the wrong order."], "structure": {"cell": {"a": 6.856, "c": 3.269}, "sites": [["Zr", "3f", 0.4197, 0, 0], ["Co", "2d", "1/3", "2/3", 0.5], ["Zn", "3g", 0.7713, 0, 0.5]], "relaxed_in": "r²SCAN", "before_relaxation": {"source": "a calculated one from the Alexandria database", "space_group": "P-62m", "cell": {"a": 6.842, "c": 3.326}, "sites": [["Zr", "3f", 0.4219, 0, 0], ["Co", "2d", "1/3", "2/3", 0.5], ["Zn", "3g", 0.7718, 0, 0.5]]}}, "values": {"formation_energy_eV_per_atom": -0.274, "energy_above_hull_meV_per_atom": 63, "cohesive_energy_eV_per_atom": 4.14, "band_gap_eV": 0.0, "states_at_fermi_level_per_eV_per_atom": 0.69, "unenhanced_sommerfeld_coefficient_mJ_per_K2_per_mol_of_atoms": 1.62, "density_g_per_cm3": 7.33, "volume_Å3_per_atom": 16.63, "magnetic_order": "antiferromagnetic", "kind_of_order_is_decided_in_this_method": true, "net_moment_μB_per_formula_unit": 0.0, "dimensions_of_bonding": 3, "is_polar": false, "nearest_neighbours_Å": {"Zr–Co": 2.63, "Zn–Zn": 2.72}, "neighbours": {"Zr": "4 Co at 2.63 Å, 6 Zn (2 at 2.91 and 4 at 2.98 Å) and 2 Zr at 3.27 Å", "Co": "6 Zr at 2.63 Å and 3 Zn at 2.72 Å", "Zn": "4 Zn (2 at 2.72 and 2 at 3.27 Å), 2 Co at 2.72 Å and 6 Zr (2 at 2.91 and 4 at 2.98 Å)"}, "shortest_distances_of_other_pairs_Å": {"Co–Co": 3.27}, "lowest_mixture_of_other_formulas": [{"formula": "ZrZn2", "space_group": "Fd-3m", "share_of_atoms": 0.562, "formation_energy_eV_per_atom": -0.374, "structure_is_from": "the Materials Project"}, {"formula": "ZrCo", "space_group": "Pm-3m", "share_of_atoms": 0.331, "formation_energy_eV_per_atom": -0.318, "structure_is_from": "the Materials Project"}, {"formula": "Zr6Co23", "space_group": "Fm-3m", "share_of_atoms": 0.107, "formation_energy_eV_per_atom": -0.195, "structure_is_from": "the Materials Project"}], "energy_above_that_mixture_meV_per_atom": 63}, "notes_on_the_results": {"notes": ["The relaxed crystal is itself among the listed phases, one from Alexandria."]}, "run_times": {"relaxation_and_ground_state": ["The learned potential PET-OMat, first guess at the structure, which DFT may not use (8 atoms): 8 s on 4 vCPUs (Intel Xeon).", "r²SCAN single point, 4 runs: from 8 s (8 atoms, 432 k-points, light settings) to 91 s (16 atoms, 216 k-points, spin-polarised, light settings) on 4 vCPUs, summing to 3.2 min.", "r²SCAN single point (8 atoms, 960 k-points): 8 s on 16 vCPUs (AMD EPYC).", "r²SCAN relaxation (8 atoms, 396 k-points, spin-polarised, 5 steps): 19 s on 16 vCPUs (AMD EPYC).", "r²SCAN relaxation (8 atoms, 396 k-points, spin-polarised, 5 steps): 44 s on 4 vCPUs (AMD EPYC).", "r²SCAN single point, 6 runs (spin-polarised): from 13 s (8 atoms, 112 k-points) to 57 s (16 atoms, 6×6×6 k-mesh, light settings) on 4 vCPUs (AMD EPYC), summing to 3.8 min.", "r²SCAN single point, 4 runs (spin-polarised): from 18 s (8 atoms, 960 k-points) to 32 s (32 atoms, 108 k-points, light settings) on 16 vCPUs (AMD EPYC), summing to 1.8 min.", "r²SCAN relaxation, 4 runs (8 atoms, spin-polarised): from 15 s (396 k-points, 6 steps) to 48 s (432 k-points, 8 steps) on 16 vCPUs (AMD EPYC), summing to 2.1 min.", "r²SCAN single point with band energies (8 atoms, 960 k-points, bands at 210 k-points, spin-polarised): 28 s on 16 vCPUs (AMD EPYC).", "Together these used 1.8 vCPU-hours."]}}